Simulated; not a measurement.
{"property": "adsorption energy", "adsorbate": "SiF2", "adsorbate_name": "silicon difluoride", "adsorbate_formula": "F2Si", "surface": "amorphous SiO₂ with 4.1 OH per nm²", "series": ["Adsorption of SiF2 on hydroxylated amorphous oxides, changing the oxide", "Adsorption of SiF2 on hydroxylated SiO₂, changing its form and face", "Adsorption of SiF2 on the metals, nitrides and oxides that meet in selective deposition, changing the surface"], "definition": "The energy of the slab with one adsorbate, less those of the relaxed clean slab and the free adsorbate, so that a negative one means binding. It has no zero-point, thermal or spin–orbit term.", "method": "Plane-wave PAW DFT, with a dipole correction and Gaussian smearing of 0.01 eV, extrapolated to none. r²SCAN+rVV10 relaxed the slabs at a cutoff of 570 eV with the Γ point. rev-vdW-DF2, RPBE-D3, HSE06-D3 and ωB97M-V are self-consistent single points on those structures, at 510 eV (570 for ωB97M-V). D3 is the dftd3 library's, with zero damping for RPBE and Becke–Johnson damping for HSE06. The free adsorbate is in a box, at Γ. The DFT code's cutoffs are the middle of a smooth edge, and its single points have its search for lower electronic states. The slab's runs have no spin, and that with the adsorbate was tested for a magnetic state.", "slab": "The slab was cut from a glass that the learned potential PET-MAD-S 1.6 quenched from the melt, and that r²SCAN+rVV10 relaxed to zero stress. Its lower part is held, and the cut bonds there are capped with H or OH. That potential chose which silanols to condense, and annealed the top, and r²SCAN+rVV10 then chose among several forms. Its cell has 60 O, 29 Si and 12 H, and one adsorbate on one side, which is 0.69 per nm².", "search": "The learned potential PET-MAD with D3 proposed poses from 80 starts and 24 further moves, and a second search proposed other sites for a product. DFT took a few steps in 13 trials, and went on to relax 6. The search was for the whole molecule, and didn't look for its reactions, whose products may lie much lower. Starts were put in contact, so a barrier may lie between the gas and a structure here.", "known_errors": "Against 14 measured energies of small molecules on hydroxylated silica, r²SCAN+rVV10 failed our check. It missed them by 0.51 eV on average (95% of their mean), mostly binding too strongly, and changes between like cases by 0.30 eV (326%). The other methods' errors in the energies were 83% in rev-vdW-DF2, 78% in RPBE-D3, 101% in HSE06-D3 and 93% in ωB97M-V. All but one of those cases set a powder against the best site of a small patch of glass, which has deep hollows and strained Si. They leave out additions across a Si–O bond, by a rule made after the first results. On quartz, the one crystal, r²SCAN+rVV10's error was 5%. None of those adsorbates had F or Si. In 76 adsorptions of molecules on silicon and, less often, its oxide and nitride, mostly weak ones, the mean differences from our values corrected to CCSD(T) were 8% (0.05 eV) for r²SCAN+rVV10, 10% for rev-vdW-DF2, 12% for ωB97M-V, 15% for RPBE-D3 and 17% for HSE06-D3. In 70 random cases, two searches that were at least as thorough as this one differed by over 0.05 eV in five (by up to 1.2 eV, or about 50%), and in a sixth only one of them found a minimum with the molecule whole. So a lower structure is missed in a few per cent or more. In 25 cases, 1.3 to 2 times the area moved the energy by 0.02 eV on average (1%), and 0.19 at most. In 27 cases on nine crystalline faces, a slab half as thick again moved it by 0.01 eV on average (1%) and 0.08 at most, but on rutile TiO₂(110) the thickness moved it by up to 0.3 eV (12%). ", "notes": ["This is one patch of 1.5 nm² of one glass, whose sites differ from each other and from other patches'. It has strained small rings, and hollows about 5 Å deep.", "The energies here count from a higher, metastable form."], "adsorption_energy_eV": {"r²SCAN+rVV10": -0.87, "rev-vdW-DF2": -0.69, "RPBE-D3": -0.56, "HSE06-D3": -0.81, "ωB97M-V": -0.74}, "agreement": "The 5 functionals agree on the sign. They span 0.31 eV, or 36% of r²SCAN+rVV10's value.", "lower_product_from_another_start": {"about": "So in r²SCAN+rVV10 the whole adsorbate is at best metastable. The barrier to this wasn't calculated and may be high, and other products may lie lower.", "binding": "Its Si is bonded to 1 O and 1 Si of the surface. It has gone into one of the slab's bonds. Within the slab 1 Si–O bond opened.", "energy_from_the_same_zero_eV": {"r²SCAN+rVV10": -1.83, "rev-vdW-DF2": -1.43, "RPBE-D3": -1.4, "HSE06-D3": -1.75, "ωB97M-V": -1.42}}, "in_r²SCAN+rVV10": {"geometry": {"about": "A bond here is a distance within 0.4 Å of the sum of two covalent radii, or 0.3 Å with H.", "binding": "Its Si is bonded to 1 O of the surface. It accepts 1 hydrogen bond.", "bonds_to_the_surface": {"adsorbate Si (which had bonds to 2 F) to surface O (which had bonds to 1 H and 1 Si)": {"ang": [2.02], "bond_index_ICOBI": [0.41]}}, "hydrogen_bonds_ang": [{"surface O–H···F": 1.87}], "height_of_its_lowest_F_over_the_outermost_O_ang": 1.16, "its_most_changed_bonds_free_and_adsorbed_ang": {"Si–F": [[1.599, 1.676], [1.599, 1.628]]}, "angles_free_and_adsorbed_deg": {"at its bonded Si": [[100.6], [97.1]]}, "largest_move_in_the_slab_but_for_H_ang": {"O": 0.2}, "shortest_distance_to_its_periodic_images_ang": 10.35}, "parts_of_the_energy_eV": {"straining_the_slab": 0.21, "straining_the_adsorbate": 0.1, "joining_the_two_in_those_shapes": -1.18}, "rVV10's_term_within_the_whole_eV": -0.14, "bader_charges_e": {"net_on_the_adsorbate's_atoms": -0.01, "at_its_closest_bonds_before_and_after": {"adsorbate Si (which had bonds to 2 F)": [1.75, 1.77], "surface O (which had bonds to 1 H and 1 Si)": [-1.49, -1.55]}}, "dipole_of_the_free_adsorbate_debye": 0.97, "shift_of_the_vacuum_level_on_adsorption_eV": 0.47, "vibrations": {"about": "Harmonic and unscaled. The slab is fixed but for atoms bonded to the adsorbate (unless 6.5 or more times as heavy as their partner), so some modes are partly the slab's. The zero-point change is with all of it fixed. The adsorbed list has only modes with over 12% of their kinetic energy on the adsorbate, so it may lack the Si–O stretching against the surface, in which mostly the slab's lighter atom moves. Modes against the surface are rough, and those under 100 cm⁻¹ aren't listed.", "free_per_cm": [864, 845, 340], "adsorbed_per_cm": [794, 687, 633, 392, 328, 278, 182, 112, 109], "change_of_zero_point_energy_on_adsorption_eV": 0.04}, "other_relaxed_structures": [{"binding": "Its Si is bonded to 1 O of the surface. It accepts 1 hydrogen bond.", "closest_bonds": ["adsorbate Si (which had bonds to 2 F) to surface O (which had bonds to 1 H and 1 Si), 2.03 Å"], "energy_from_the_same_zero_eV": -0.84}, {"binding": "No atom of it is within bonding distance of the surface. It accepts 2 hydrogen bonds.", "energy_from_the_same_zero_eV": -0.61}], "structure": {"about": "In Å, from the slab's nearest atom, with z along the outward normal.", "cell_ang": [[12.048, 0.0, 0.0], [-0.184, 12.041, 0.0], [0.0, 0.0, 28.0]], "adsorbate": ["Si -2.63 1.03 1.41", "F -1.11 1.29 0.76", "F -2.73 -0.56 1.06"], "nearest_atoms_of_the_slab": ["H 0.00 0.00 0.00", "O -3.42 1.43 -0.41", "H -3.18 2.39 -0.63", "H -1.55 3.53 -0.57", "O 0.36 -0.60 -0.67", "O -2.07 -0.48 -1.77", "Si -3.41 0.42 -1.71", "O -2.45 3.69 -0.92", "O -4.60 -0.65 -1.55", "H 1.02 3.45 -0.32", "O 0.26 3.94 -0.65", "Si -0.49 -0.73 -2.02", "H -2.59 -2.93 -1.78", "O -3.51 -3.17 -1.60"]}}, "orbital_levels_from_the_vacuum_eV": {"about": "A thin slab's edges differ from a thick crystal's, and may be those of either face. An empty level within 1.2 eV of the vacuum is left out.", "r²SCAN+rVV10": {"clean_slab_over_the_whole_zone": {"highest_filled": -8.15, "lowest_empty": -1.94}, "free_adsorbate": {"highest_filled": -7.35, "lowest_empty": -2.88}, "with_the_adsorbate_on_the_mesh": {"highest_filled": -6.3, "lowest_empty": -2.37, "shares_of_those_on_the_adsorbate": [0.9, 0.01]}}, "HSE06": {"clean_slab_over_the_whole_zone": {"highest_filled": -9.09, "lowest_empty": -1.75}, "free_adsorbate": {"highest_filled": -7.97, "lowest_empty": -2.58}, "with_the_adsorbate_on_the_mesh": {"highest_filled": -6.85, "lowest_empty": -2.14, "shares_of_those_on_the_adsorbate": [0.9, 0.01]}}}, "runs_below": "They are those on the slab with its adsorbate, and any that ran out of memory. The references' had like inputs, and are left out with their warnings. The first steps were stopped after six on purpose, which the DFT code can call a failure.", "run_times": ["search for poses with the learned potential PET-MAD-S 1.6.0 and D3 (104 atoms): 892 s on 16 vCPUs (Intel Xeon).", "r²SCAN+rVV10 first steps from several poses in the DFT code, 4 runs (104 atoms): 129 to 170 s each on 8 vCPUs (AMD EPYC).", "r²SCAN+rVV10 relaxation, 6 runs (104 atoms): 59 to 103 s each on 8 vCPUs (AMD EPYC).", "relaxations with a learned potential, and not DFT (104 atoms): 31 s on one shared H100.", "r²SCAN+rVV10 forces at displaced structures, for vibrations, in the DFT code (104 atoms): 522 s on 8 vCPUs (AMD EPYC).", "r²SCAN+rVV10 single point, 4 runs (104 atoms): 72 to 152 s each on 8 vCPUs (AMD EPYC).", "rev-vdW-DF2 and RPBE single points, 2 runs (104 atoms): 28 to 37 s each on 8 vCPUs (AMD EPYC).", "HSE06 single point, 2 runs (104 atoms): 11 to 13 s each on one H200.", "ωB97M-V single point, 2 runs (104 atoms): 15 s each on one H200."]}